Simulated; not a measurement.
{"property": "migration barrier, by several methods", "host": "BN", "host_structure": "zinc-blende", "defect": "interstitial Pd", "charge": 0, "unpaired_electrons": 0, "definition": "The highest point of the lowest path that was found on which the guest can travel without end in at least one direction, counted from the defect's lowest form (a form is a relaxed local minimum), at a fixed charge and spin. As for diffusion in equilibrium, the path needn't pass through that form, though a guest that starts there has to get out of it first. The guest may take a host atom's site while that atom stays beside it (within 3.3 Å for the lowest form, unless the path has a lower one, and about 4.7 Å on the way, or 0.3 Å more in the larger cell). It leaves out the energy to form the defect, and any trapping at others. That path is r²SCAN's, for travel in all three dimensions. A rough first look in r²SCAN tried the charges +2, +1 and 0. This one was taken as the lowest of those over part of the gap. It needn't be the stable one at a given Fermi level.", "in_every_method": "The structures are r²SCAN's, in fixed supercells on the host's r²SCAN lattice, and the other methods' values are at those. A method shares the doubts of those that it builds on. There is no zero-point, thermal or spin–orbit term, and the two functionals have no added dispersion term. The values are for supercells with no spin polarisation, and a state with opposite moments on two parts of the defect can be lower.", "check_against_measurements": "Only the two functionals were set against measurements of anything like this defect. The search can miss a lower form or path, which no later method would mend, and a measured barrier can include trapping or be along a harder direction.", "methods": [{"method": "r²SCAN", "program": "dft", "how": "Plane-wave PAW DFT, on the host's r²SCAN lattice, with the supercell fixed and all atoms free. Forms were relaxed from many starts and joined by climbing-image elastic bands, in r²SCAN at 420 eV, in 128 sites with one mean-value k-point. The search then went on from its low forms and hops in 432 sites with the Γ point. In all it took 140 relaxations and 130 bands in r²SCAN. r²SCAN's barrier is from single points on the deciding structures, at 520 eV with one mean-value k-point. Those runs were made earlier, and aren't among the times below.", "known_error": "It missed 10 loosely measured barriers of interstitials, most in nitrides, by 0.43 eV on average (at worst 1.15 too low).", "barrier_eV": 2.34}, {"method": "HSE06", "program": "dft", "how": "r²SCAN's value, plus the change from r²SCAN to HSE06 in self-consistent single points, in 128 sites at 520 eV with one mean-value k-point.", "known_error": "With its own structures it did about as well as r²SCAN on those.", "barrier_eV": 2.32}, {"method": "RPA+ on r²SCAN's orbitals", "program": "dft", "how": "r²SCAN's value, plus the change from r²SCAN to exact exchange with random-phase correlation and a local short-range correction, evaluated once on r²SCAN's orbitals. That is for the whole cell of 128 sites at 500 eV, without the cores' correlation, at the one k-point (½, ½, 0).", "known_error": "It wasn't checked on this sort of defect, and was no nearer than r²SCAN to other guests' measured barriers. Another k-point moved its change by up to 0.24 eV in a test with a small gap, and by 0.03 or less in four others.", "barrier_eV": 2.23, "each_run_with_its_scf": ["17.1 minutes on 32 vCPUs, with 22 GiB", "14.8 minutes on 32 vCPUs, with 22 GiB"]}, {"method": "RPA+ on HSE06's orbitals", "program": "dft", "how": "HSE06's value, plus the change from HSE06 to exact exchange with random-phase correlation and a local short-range correction, evaluated once on HSE06's orbitals. That is for the whole cell of 128 sites at 500 eV, without the cores' correlation, at the one k-point (½, ½, 0).", "known_error": "It wasn't checked on this sort of defect, and was no nearer than r²SCAN to other guests' measured barriers. Other k-points moved its change by up to 0.05 eV in five hops in Si and Ge.", "doubts": ["Some of these results are doubtful; see the notes after them."], "barrier_eV": 2.25, "each_run_with_its_scf": ["14.4 minutes on 32 vCPUs, with 28 GiB", "12.5 minutes on 32 vCPUs, with 28 GiB"], "notes_on_the_results": {"doubts": ["HSE06's own value at that k-point differs by 0.30 eV from that with the cell's usual sampling, so the defect's levels disperse or its state differs."]}}, {"method": "CCSD(T) embedded in RPA+", "program": "dft", "how": "The value in RPA+ on HSE06's orbitals, plus the change when coupled cluster with singles, doubles and perturbative triples replaces it for 58 electrons on and around 1 Pd, 9 B and 5 N, in the same cell and at the same k-point. It keeps about 8 to 11 virtual natural orbitals for each occupied one, with an MP2 correction for more. The rest of the crystal stays in RPA+.", "known_error": "It wasn't checked on this sort of defect, and was no nearer than r²SCAN to other guests' measured barriers. A larger region or more virtual orbitals moved it by up to 0.03 eV in five simple closed-shell hops.", "doubts": ["Some of these results are doubtful; see the notes after them."], "barrier_eV": 1.99, "each_run_with_its_scf_and_rpa": ["32.0 minutes on 32 vCPUs, with 36 GiB", "44.7 minutes on 32 vCPUs, with 35 GiB"], "notes_on_the_results": {"doubts": ["It changes RPA+ by unusually much, and no larger region or basis confirmed that."]}}], "warnings_in_those_runs": {"correlation_precision": "With these settings, the correlated method runs partly below double precision."}, "structures": {"about": "r²SCAN's places in the smaller cell, in Å, of the atoms near the change, at the minimum and then at the saddle, where like atoms are paired by nearness. The saddle needn't lie beside the minimum, so the arrows needn't show a single hop, and an atom's periodic image may be nearer to the guest than the place that is shown. A star marks CCSD(T)'s region.", "unit_cell_ang": [[3.61, 0.0, 0.0], [0.0, 3.61, 0.0], [0.0, 0.0, 3.61]], "supercell_ang": [[0.0, 7.219, 7.219], [7.219, 0.0, 7.219], [7.219, 7.219, 0.0]], "atoms": ["Pd* 0.00 0.00 0.00 → 0.78 -0.74 -0.66", "B* 1.33 -0.95 -0.97 → 2.33 -1.03 -1.44", "N* -0.66 -1.42 -1.43 → -0.32 0.40 0.40", "N* 0.56 -1.74 -1.77 → -0.34 -1.80 -1.82", "B* 1.00 -2.65 -2.66 → 0.74 -2.53 -2.52", "N* 3.54 -1.62 -1.63 → 3.58 -1.68 -1.48", "B* -1.20 -2.50 -0.64 → -1.04 -2.53 -0.74", "B* -1.20 -0.63 -2.50 → -1.06 -0.74 -2.54", "N* 1.83 0.25 -1.65 → 1.96 0.39 -1.89", "B* -1.18 -0.83 1.24 → -1.03 -0.67 1.12", "B* -1.18 1.24 -0.83 → -1.05 1.12 -0.67", "N* 1.83 -1.64 0.24 → 1.92 -1.83 0.45", "B* 0.87 1.21 1.20 → 0.76 1.12 1.12", "B* 2.68 -0.72 -2.59 → 2.49 -0.40 -2.98", "B* 2.68 -2.58 -0.73 → 2.63 -2.67 -0.56", "N 1.82 -1.64 -3.52 → 1.70 -1.57 -3.50", "N 1.81 -3.51 -1.65 → 1.70 -3.43 -1.59", "N -2.07 -1.64 0.28 → -1.92 -1.60 0.18", "N -2.07 0.29 -1.65 → -1.92 0.20 -1.61", "N -1.94 0.21 2.03 → -1.93 0.20 2.02", "N -1.96 -1.60 -3.44 → -1.95 -1.61 -3.46", "B 4.43 -0.70 -0.71 → 4.47 -0.70 -0.65", "N -1.96 -3.43 -1.61 → -1.94 -3.44 -1.62", "N -1.94 2.03 0.20 → -1.94 2.04 0.19", "N -0.09 -3.42 -3.42 → -0.09 -3.43 -3.45", "N -0.10 2.03 2.03 → -0.10 2.04 2.03", "B 2.65 1.13 -0.71 → 2.68 1.17 -0.74", "N 3.53 0.20 0.20 → 3.53 0.20 0.19", "B -2.90 -0.68 -0.69 → -2.81 -0.70 -0.71", "B 2.65 -0.70 1.12 → 2.64 -0.74 1.16", "B 0.79 -2.51 1.08 → 0.81 -2.54 1.15", "N -0.12 -3.37 0.16 → -0.11 -3.42 0.19", "N -0.12 2.03 -1.64 → -0.11 2.00 -1.61", "N -0.12 0.17 -3.38 → -0.12 0.20 -3.44", "N 1.73 2.03 0.19 → 1.71 1.99 0.16", "N -0.12 -1.63 2.02 → -0.11 -1.60 2.01", "N 1.73 0.20 2.02 → 1.70 0.19 2.01", "B 0.79 1.09 -2.52 → 0.76 1.14 -2.57", "B -2.84 -2.51 -2.52 → -2.82 -2.51 -2.52", "B -2.83 1.11 1.10 → -2.81 1.10 1.09", "B -1.00 -2.49 -4.30 → -1.01 -2.51 -4.32", "B -1.01 2.91 1.10 → -1.00 2.91 1.10", "B -1.01 1.11 2.91 → -1.00 1.11 2.90", "B -1.00 -4.29 -2.50 → -1.01 -4.31 -2.52", "B 0.81 -0.73 -4.31 → 0.75 -0.68 -4.37", "N 3.53 0.21 -3.43 → 3.59 0.25 -3.53", "B 0.81 -4.30 -0.74 → 0.79 -4.32 -0.70", "B 4.43 -2.53 -2.53 → 4.41 -2.53 -2.52", "B 0.80 2.91 -0.71 → 0.80 2.90 -0.72", "B 0.80 -0.70 2.90 → 0.80 -0.71 2.90", "N -3.75 -1.60 -1.61 → -3.72 -1.61 -1.62", "B 4.42 1.12 -2.52 → 4.44 1.13 -2.52", "N 3.53 -3.43 0.20 → 3.55 -3.49 0.24", "N 5.32 0.20 -1.62 → 5.31 0.20 -1.62", "B 2.65 -2.52 -4.37 → 2.61 -2.51 -4.35", "N 3.54 -3.43 -3.44 → 3.49 -3.40 -3.41"]}, "run_times": ["r²SCAN single point, in the DFT code, 2 runs (129 atoms): 7 to 8 s each on 16 vCPUs (AMD EPYC).", "HSE06 single point, in the DFT code, 2 runs (129 atoms): 32 to 39 s each on 16 vCPUs (AMD EPYC).", "RPA+ single point on r²SCAN's orbitals, in the DFT code, 2 runs (129 atoms): 892 to 1,025 s each on 32 vCPUs (Intel Xeon).", "RPA+ single point on HSE06's orbitals, in the DFT code, 2 runs (129 atoms): 752 to 865 s each on 32 vCPUs (AMD EPYC).", "CCSD(T) within RPA+ single point on HSE06's orbitals, in the DFT code, 2 runs (129 atoms): 1,919 to 2,682 s each on 32 vCPUs (AMD EPYC, Intel Xeon)."]}